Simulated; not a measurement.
{"formula": "ScRuSn", "space_group": "Cmcm", "property": "orbital make-up of the electronic states", "method": {"name": "r²SCAN, with Löwdin's projections of the states", "program": "our DFT code", "known_error": "In our tests on 61 crystals, our DFT code and VASP agreed within 0.05 eV on a centre and 1 point on a share nine times in ten, but another choice of orbitals often changes a share by 10 to 60% of itself, and typically moves a centre by 0.1 eV, or by 0.3 for an early metal's d and 0.7 for a metal's p."}, "notes": ["Our DFT code projects the states on free atoms' orbitals, made orthogonal by Löwdin's method, and our own script averages over energy, so counts and shares are approximate.", "A shell's centre is the mean energy of the middle 80% of its filled states, over all its element's atoms, and its marks are the means around their 10% and 90% points. Its count includes its share of the bonds, so a formally empty shell has one too.", "Energies are from the Fermi level, and states are counted down to −12 eV, or −17 for Sc 3d, Sn 5s and Sn 5p. A shell may have gaps between its marks, so its centre is a mean and needn't be a level. Weight in a distant band can pull a mark far out, and the centre too.", "Densities of states are of both spins, and are converged to about 5%, except beside narrow peaks and in dips. Those at the Fermi level are averaged over about 0.1 eV, so beside a steep edge they take in its tail.", "The rest of the states lies in shells that aren't named, such as most elements' outer s, or in no orbital, as between the atoms. Most metals' empty p shells aren't projected on, so their neighbours' counts and shares take in part of that weight.", "The d shell of Sc is wide enough to take in part of the neighbours' states, so its weight in the filled states and at the Fermi level can be too high.", "These states are calculated without spin–orbit coupling, which would split Sn 5p."], "caution": "The crystal's structure or ground state is in some doubt; see the notes after the results.", "structure": {"cell": {"a": 4.359, "b": 11.959, "c": 4.411}, "sites": [["Sc", "4c", 0, 0.1099, 0.25], ["Ru", "4c", 0, 0.7547, 0.25], ["Sn", "4c", 0, 0.3851, 0.25]], "relaxed_in": "r²SCAN", "starting_structure": "a calculated one from the Alexandria database"}, "values": {"filled_shells": {"Sc 3d": {"electrons_per_atom": 1.8, "centre_eV": -2.02, "lower_mark_eV": -5.2, "upper_mark_eV": -0.4}, "Ru 4d": {"electrons_per_atom": 7.5, "centre_eV": -2.16, "lower_mark_eV": -4.0, "upper_mark_eV": -0.8}, "Sn 5s": {"electrons_per_atom": 1.4, "centre_eV": -7.89, "lower_mark_eV": -9.2, "upper_mark_eV": -3.1}, "Sn 5p": {"electrons_per_atom": 2.9, "centre_eV": -3.15, "lower_mark_eV": -5.0, "upper_mark_eV": -0.7}}, "states_at_the_fermi_level_per_eV_per_atom": 0.52, "mean_states_per_eV_per_atom_in_ranges_from_the_fermi_level": {"−1.5 to 0 eV": 0.93, "−0.3 to 0 eV": 0.55, "0 to 0.3 eV": 0.45, "0 to 1.5 eV": 0.56}, "shares_at_the_fermi_level_percent": {"Sc 3d": 34, "Ru 4d": 33, "Sn 5p": 22, "Sn 5s": 2, "the rest": 8}, "states_at_the_fermi_level_per_eV_per_atom_of_its_element": {"Sc 3d": 0.52, "Ru 4d": 0.52, "Sn 5s": 0.031, "Sn 5p": 0.35}}, "ground_state": {"method": "r²SCAN", "program": "our DFT code", "energy_above_hull_meV_per_atom": 92, "magnetic_order": "none"}, "notes_on_the_results": {"notes": ["Within 1.5 eV of the Fermi level the density of states, per eV and atom and averaged over about 0.1 eV, is highest (1.50) at −1.45 eV. It stays above half of that from −1.88 to −0.58 eV, which reaches beyond those 1.5 eV. Within 1.5 eV of the Fermi level it is lowest (0.24) at +0.80 eV.", "The remaining notes are on the crystal's structure and ground state.", "The crystal lies 92 meV per atom above another structure of this formula, one from OQMD in space group I4/mmm."]}, "run_times": {"this_property": ["Our DFT code, r²SCAN single point with density of states (6 atoms, 648 k-points, 3,840-point k-mesh for the density of states): 32 s on 16 vCPUs (Intel Xeon)."]}}